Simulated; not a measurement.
{"formula": "K3NaSn3Se8", "space_group": "P4/nbm", "property": "the gap and the moments in HISS, a hybrid with two range separations", "method": {"name": "a middle-range hybrid, starting from the crystal as relaxed in r²SCAN+rVV10", "program": "dft", "run_in": "HISS", "in_general": "HISS has exact exchange only at middle range (Lucero et al., 2012). Spin–orbit coupling and zero-point motion are left out. Allowing for those, in our tests it usually beat HSE06 in main-group semiconductors above 1.5 eV (tetrahedral ones mostly within 0.3), copper and silver halides, and wide-gap ionic crystals, though there it stays too narrow. Narrower gaps were too wide, and transition-metal oxides' by up to 3 eV. The DFT code gives the levels and the moments, and our own scripts find the band edges among them.", "caveats": ["The authors of HISS fitted its three parameters partly to the band gaps of a small set of solids, and this crystal may have been among them."]}, "notes": ["The DFT code calculated the crystal as relaxed in r²SCAN+rVV10, with no atom moved, in HISS, which has exact exchange only at middle range, on PBE: at most 36%, where two electrons are 0.8 Å apart, and none where they meet or are far apart."], "structure": {"origin_choice": 2, "cell": {"a": 8.1, "c": 13.712}, "sites": [["K", "2a", 0.25, 0.25, 0], ["K", "4g", 0.25, 0.25, 0.2743], ["Na", "2c", 0.75, 0.25, 0], ["Sn", "2d", 0.75, 0.25, 0.5], ["Sn", "4h", 0.75, 0.25, 0.2445], ["Se", "8m", 0.0671, 0.9329, 0.145], ["Se", "8m", 0.0837, 0.9163, 0.6232]], "relaxed_in": "r²SCAN+rVV10", "starting_structure": "a measured one from the Crystallography Open Database"}, "values": {"band_gap_by_HISS_in_eV": 2.77, "excess_of_the_least_direct_gap_over_the_band_gap_by_HISS_in_eV": 0}, "notes_on_the_results": {"notes": ["Band gap (HISS): 2.77 eV, direct, at Γ. r²SCAN+rVV10's own gap is 1.84 eV, and direct."]}, "run_times": {"this_calculation": ["HISS single point with band energies (30 atoms, 18 k-points, bands at 5 k-points): 9.2 min on 32 vCPUs (AMD EPYC)."]}}